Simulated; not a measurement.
{"formula": "PbSe", "space_group": "P6_3mc", "property": "effective masses", "method": {"name": "r²SCAN+rVV10 without spin–orbit coupling or phonons, as the bare bands' conductivity masses, averaged over each edge's carriers at 300 K", "program": "The DFT code and BoltzTraP2 26.3.1", "known_error": "In our tests on two lead chalcogenides, of whose gaps spin–orbit coupling takes much, masses without it were about four times the measured ones or more."}, "notes": ["A carrier's mass is the harmonic mean over directions.", "The distance to the next band is the least at one k-point, among the states within 0.1 eV of the edge.", "Coordinates of k are in the reciprocal axes of the conventional cell.", "The remaining notes are on the crystal's structure and ground state.", "Without spin–orbit coupling, the gap in r²SCAN+rVV10 of a compound of Pb, Bi or Po can be far wider than the real one, as it is in PbTe and Bi₂Te₃.", "With spin–orbit coupling a gap in r²SCAN+rVV10 is usually too narrow, so it needn't be nearer the real one than the gap without."], "caution": "Some of these results are doubtful; see the notes after them.", "values": {"electron_mass_mₑ": 0.19, "electron_masses_by_direction_mₑ": {"in the ab plane": 0.21, "along c": 0.15}, "electron_density_of_states_mass_mₑ": 0.5, "effective_density_of_conduction_states_at_300_K_per_cm3": 9e+18, "conduction_bottom_at": "M", "distance_to_the_next_conduction_band_eV": 1.5, "hole_mass_mₑ": 0.3, "hole_masses_by_direction_mₑ": {"in the ab plane": 0.45, "along c": 0.18}, "hole_density_of_states_mass_mₑ": 0.84, "effective_density_of_valence_states_at_300_K_per_cm3": 1.9e+19, "valence_top_at": "K", "distance_to_the_next_valence_band_eV": 1.43}, "measured": ["Measured on PbSe (Fm-3m): electron mass 0.07 m_e (300 K).", "Measured on PbSe (NaCl-type, Fm-3m): electron mass 0.048 m_e (density-of-states).", "Measured on PbSe (Fm-3m): hole mass 0.34 m_e (300 K).", "Measured on PbSe (halite, Fm-3m): hole mass 0.34 m_e.", "Measured on PbSe (Fm-3m): hole mass 0.34 m_e (weighted average)."], "structure": {"cell": {"a": 4.234, "c": 7.625}, "sites": [["Pb", "2a", 0, 0, 0], ["Se", "2b", "1/3", "2/3", 0.2243]], "relaxed_in": "r²SCAN+rVV10", "starting_structure": "a calculated one from the Alexandria database"}, "ground_state": {"method": "r²SCAN+rVV10", "program": "dft", "energy_above_hull_meV_per_atom": 56, "magnetic_order": "none"}, "notes_on_the_results": {"notes": ["Spin–orbit coupling, which is left out, takes much of HSE06's gap, so the real masses may be far from these, and even several times lighter.", "HSE06 puts the valence top near k = (0.03, 0, 0), so the holes' masses may differ from these.", "Spin–orbit coupling may invert these bands, which would make these masses false.", "The remaining notes are on the crystal's structure and ground state.", "The crystal lies 56 meV per atom above another structure of this formula, a measured one (COD 9011360) in space group Fm-3m."]}, "run_times": {"this_property": ["r²SCAN+rVV10 single point with band energies, 6 runs (4 atoms, 256 k-points): from 9 s (bands at 56 k-points) to 20 s (bands at 320 k-points) on 4 vCPUs (AMD EPYC), summing to 1.7 min.", "BoltzTraP2, band interpolation and Boltzmann transport (4 atoms, 3 bands, 647 irreducible k-points): 60 s on 4 vCPUs (AMD EPYC).", "Together these used 11 vCPU-minutes."]}}